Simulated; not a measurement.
{"material": "amorphous SiO₂/largely crystalline HfO₂ with an oxide layer of 50% La and 50% Na, at 10.9×10¹⁴ cations/cm²", "family": "thinner and thicker dipole layers between amorphous silica and largely crystalline hafnia", "design": {"dopant": "Na", "codopant": "La", "share": 50, "cations": 12}, "added_cations_1e14_per_cm2": {"La": 5.44, "Na": 5.44}, "method": "Learned potentials made this structure. NEP89 quenched the two films, and PET-MAD relaxed them, and then, with every mass set to 25 u, melted the middle of the stack at 5000 K, held it at 3200 K for 4.5 ps, cooled it to 1400 K in 9 ps and then to 100 K, and relaxed it. r²SCAN at 500 eV (PAW, Γ point, dipole correction) then relaxed it for up to 12 steps, towards 0.12 eV/Å. Atoms tagged 0 stayed where the potentials put them, and those tagged 2 moved as one body. The undoped stacks' and crystalline oxides' values were calculated beforehand in the DFT code, with the same PAW files. A threshold shift is the vacuum step of a blank, which is the same stack with a layer of HfO₂, less this stack's. The blank's layer has as many cations as this one. What HSE06 adds to the blank is taken from a blank with eight. No cell was tested for whether bonds still join the silica to the hafnia.", "check_against_measurements": "At this dose the method failed its check. With La, Al and Y, mean shifts from the blank were 0.37 V off, where predicting no shift gives 0.29, though the three came out in the measured order. From the stack with no layer, which wasn't the check's zero, they were 0.20 V off. The measured values were interpolated or scaled from other doses, and the other elements and quantities are unchecked at this one. Measured with La alone, in other stacks: −55 mV for each 10¹⁴/cm² (Suarez-Segovia et al., IEEE Electron Device Letters), and −0.35 V from a cap of unknown dose (Sato et al., VLSI Symposium 2008). No measured shift was compared for Na.", "limits": "There is no silicon channel, gate metal or fixed charge, and the layer was put at the interface by hand. The potentials have no explicit long-range electrostatics. PET-MAD's energies favour large dipoles more than r²SCAN's do, so it probably exaggerates differences between layers. The slab's free faces can set its gap. The melt's height is fixed by an assumed volume for each oxide, which the added thickness mostly repeats.", "note": "This is one small glass. Its step scatters from glass to glass by 0.6 to 1.2 V, depending on the layer, so only the mean of many is a prediction. A state's shares are as the DFT code divides it among the atoms, and another division would give other shares.", "zero_of_the_shifts": "The blank only adds HfO₂ to HfO₂, which should shift nothing, yet its vacuum step lies 0.41 ± 0.05 V from that of the stack with no layer, for an unknown cause. So the zero of these shifts is unsure by about that much, and those from the blank were mostly more negative than the measured ones.", "threshold_shift_of_all_cells_V": {"mean": -1.613, "standard_error": 0.081, "cells": 126, "mean_from_the_stack_with_no_layer": -1.198}, "r2SCAN": {"vacuum_step_hafnia_less_silica_eV": -0.513, "slab_gap_eV": 3.936, "highest_filled_state_shares": {"Si": 0.04, "O": 0.94, "Hf": 0.0, "Na": 0.02, "La": 0.01}, "lowest_empty_state_shares": {"Si": 0.0, "O": 0.28, "Hf": 0.16, "Na": 0.01, "La": 0.54}, "threshold_shift_V": -1.174, "largest_force_left_eV_per_angstrom": 0.076, "dopants": {"La": {"effective_coordination_number": 6.21, "oxygen_bond_angstrom": 2.477, "share_of_its_oxygens_on_Si": 0.41, "share_of_its_oxygens_on_Hf": 0.72}, "Na": {"effective_coordination_number": 4.34, "oxygen_bond_angstrom": 2.381, "share_of_its_oxygens_on_Si": 0.78, "share_of_its_oxygens_on_Hf": 0.26}}, "Si_O_Si_bridges": 40, "oxygens_on_one_Si": 16, "O_O_bonds": 0}, "structure_from_the_learned_potentials": {"cell_angstrom": [10.5, 10.5, 30.0], "elements": "Si O Si O O O O O O Si O O O O Si Si O Si O Si O O O O Si O Si Si O O Si O O Si Si Si O O O Si O Si O O O Si Si Si Si O O O O O O O O O O O Si Si O O Si O O Si O O O O Hf O O O O O O O O O O O Hf Hf Hf O Hf O O O O O Hf Hf O O Hf O Hf O O O Hf O O O O Hf Hf O O Hf O O O O Hf Hf O O Hf Hf O O Hf O O Hf O O O Hf Hf O O O Hf O Hf O Hf O Na O O O Na O Na O O O La O O La Na O Na O Na La O La La La", "tags": "111010101100101011100001100001100000100110101101111001101110001000011100111121222112111212221112212122221211222122212111211211122111122112212222111111111111111111111111", "positions_angstrom": [[7.005, 8.742, 10.853], [1.849, 2.409, 10.645], [2.976, 8.29, 11.941], [9.895, 1.526, 6.336], [5.722, 3.52, 12.611], [2.95, 8.216, 5.614], [4.167, 7.418, 12.55], [3.954, 6.67, 9.039], [5.764, 1.05, 11.55], [8.979, 9.485, 15.763], [7.539, 0.433, 5.568], [5.524, 9.154, 5.539], [1.65, 7.279, 11.795], [8.316, 4.594, 7.98], [1.972, 2.585, 12.302], [4.426, 3.384, 8.862], [5.001, 5.275, 14.364], [7.255, 4.291, 9.221], [10.289, 0.877, 10.435], [0.412, 2.685, 6.879], [1.203, 8.597, 7.525], [1.874, 0.763, 8.504], [1.94, 2.366, 6.463], [7.51, 5.429, 10.358], [8.343, 6.112, 11.595], [10.326, 4.081, 6.314], [7.068, 9.426, 6.009], [8.041, 10.284, 8.609], [0.317, 2.795, 8.508], [5.862, 8.145, 9.899], [6.29, 0.241, 12.898], [9.375, 7.399, 7.56], [2.1, 6.208, 7.108], [9.219, 7.242, 5.942], [4.06, 9.236, 6.269], [2.875, 1.327, 7.314], [5.235, 10.417, 14.078], [3.12, 4.274, 8.534], [8.546, 5.795, 5.617], [5.877, 2.638, 11.281], [8.123, 7.688, 11.282], [1.636, 7.568, 6.336], [0.803, 1.911, 13.201], [5.764, 4.244, 8.509], [7.911, 5.779, 13.123], [5.506, 3.747, 14.257], [8.265, 1.59, 6.445], [4.382, 8.201, 9.269], [0.62, 6.744, 10.666], [4.543, 3.019, 10.42], [7.651, 10.029, 10.133], [0.289, 7.352, 5.409], [3.415, 0.221, 6.27], [9.946, 5.886, 11.374], [3.402, 8.864, 10.411], [9.588, 9.929, 8.273], [7.012, 3.462, 14.806], [6.443, 9.208, 12.29], [7.17, 2.985, 10.302], [7.849, 1.303, 8.023], [10.303, 8.498, 8.323], [2.657, 5.803, 8.583], [1.46, 5.842, 9.646], [7.112, 9.356, 7.641], [8.732, 4.411, 6.436], [4.313, 8.902, 7.82], [8.168, 8.371, 5.408], [0.846, 1.653, 9.574], [2.406, 9.445, 12.876], [0.034, 8.02, 9.853], [4.19, 2.051, 7.959], [7.878, 3.098, 5.943], [3.705, 6.455, 17.108], [2.458, 6.647, 18.658], [0.804, 6.129, 20.841], [10.18, 4.453, 15.033], [0.806, 4.315, 24.591], [7.707, 8.121, 19.544], [4.307, 4.315, 24.591], [0.806, 9.564, 24.592], [9.558, 1.906, 22.582], [4.149, 0.62, 20.837], [3.095, 3.457, 19.308], [7.807, 9.563, 24.591], [9.582, 2.038, 20.514], [3.701, 2.532, 17.438], [5.932, 7.103, 20.414], [4.308, 9.564, 24.592], [1.563, 4.778, 19.317], [6.058, 9.881, 22.772], [6.055, 1.908, 22.582], [9.558, 9.881, 22.771], [0.755, 3.228, 20.356], [8.971, 0.598, 16.015], [7.012, 7.968, 17.415], [2.556, 8.413, 24.162], [4.304, 7.124, 24.529], [0.905, 4.377, 17.579], [9.558, 3.164, 24.164], [9.729, 1.13, 18.697], [4.308, 5.749, 23.061], [7.809, 4.314, 24.592], [7.81, 7.122, 24.532], [4.308, 1.874, 24.539], [8.737, 9.917, 19.157], [2.557, 4.633, 22.773], [6.79, 10.04, 18.088], [5.176, 7.74, 16.508], [9.558, 4.628, 22.769], [6.058, 3.164, 24.165], [9.558, 8.413, 24.163], [8.2, 0.449, 20.8], [0.807, 7.122, 24.536], [4.309, 0.502, 23.066], [2.551, 7.159, 22.578], [4.252, 6.236, 20.93], [0.808, 1.873, 24.537], [6.243, 6.176, 18.558], [8.315, 4.926, 15.138], [2.468, 1.806, 20.452], [2.559, 1.911, 22.584], [7.697, 5.963, 20.913], [9.457, 7.045, 20.446], [2.557, 3.166, 24.166], [0.859, 0.698, 20.972], [2.874, 0.953, 18.673], [7.841, 4.793, 18.731], [6.058, 4.631, 22.774], [6.058, 7.157, 22.58], [4.888, 0.189, 18.846], [8.299, 3.911, 17.022], [8.272, 3.373, 19.948], [2.081, 2.243, 16.132], [7.808, 0.499, 23.064], [0.807, 5.751, 23.062], [9.449, 5.916, 18.796], [9.062, 8.766, 17.29], [7.807, 1.872, 24.534], [0.809, 0.501, 23.065], [2.361, 6.665, 15.74], [7.81, 5.748, 23.062], [9.56, 7.156, 22.58], [6.057, 8.414, 24.162], [2.558, 9.885, 22.775], [1.192, 7.718, 14.103], [5.478, 2.07, 18.304], [7.361, 9.092, 15.506], [7.572, 0.954, 13.462], [0.153, 6.914, 17.072], [3.777, 4.53, 16.917], [9.178, 2.036, 12.132], [10.072, 8.947, 14.76], [2.189, 4.154, 12.693], [7.712, 6.529, 16.117], [2.538, 8.102, 20.477], [3.324, 1.77, 12.695], [10.276, 8.738, 19.867], [2.068, 4.396, 14.983], [3.522, 0.701, 10.706], [4.374, 0.42, 16.772], [0.172, 10.235, 12.458], [4.611, 2.673, 15.1], [4.015, 5.206, 11.98], [5.848, 7.545, 14.209], [4.803, 8.626, 19.572], [6.561, 1.062, 15.93], [3.008, 0.594, 14.577], [10.275, 2.437, 16.798]]}, "structure_after_r2SCAN": {"cell_angstrom": [10.5, 10.5, 30.0], "elements": "Si O Si O O O O O O Si O O O O Si Si O Si O Si O O O O Si O Si Si O O Si O O Si Si Si O O O Si O Si O O O Si Si Si Si O O O O O O O O O O O Si Si O O Si O O Si O O O O Hf O O O O O O O O O O O Hf Hf Hf O Hf O O O O O Hf Hf O O Hf O Hf O O O Hf O O O O Hf Hf O O Hf O O O O Hf Hf O O Hf Hf O O Hf O O Hf O O O Hf Hf O O O Hf O Hf O Hf O Na O O O Na O Na O O O La O O La Na O Na O Na La O La La La", "tags": "111010101100101011100001100001100000100110101101111001101110001000011100111121222112111212221112212122221211222122212111211211122111122112212222111111111111111111111111", "positions_angstrom": [[7.017, 8.786, 10.8], [1.875, 2.436, 10.626], [2.986, 8.378, 11.89], [9.895, 1.526, 6.336], [5.816, 3.546, 12.524], [2.95, 8.216, 5.614], [4.202, 7.508, 12.44], [3.954, 6.67, 9.039], [5.719, 1.041, 11.471], [9.146, 9.774, 15.551], [7.539, 0.433, 5.568], [5.524, 9.154, 5.539], [1.644, 7.379, 11.81], [8.316, 4.594, 7.98], [1.97, 2.765, 12.27], [4.426, 3.384, 8.862], [5.061, 5.389, 14.155], [7.256, 4.282, 9.204], [10.309, 0.888, 10.429], [0.412, 2.685, 6.879], [1.203, 8.597, 7.525], [1.874, 0.763, 8.504], [1.94, 2.366, 6.463], [7.501, 5.416, 10.342], [8.362, 6.184, 11.497], [10.326, 4.081, 6.314], [7.068, 9.426, 6.009], [8.041, 10.284, 8.609], [0.317, 2.795, 8.508], [5.835, 8.191, 9.903], [6.349, 0.306, 12.814], [9.375, 7.399, 7.56], [2.1, 6.208, 7.108], [9.219, 7.242, 5.942], [4.06, 9.236, 6.269], [2.875, 1.327, 7.314], [5.3, 10.525, 13.995], [3.12, 4.274, 8.534], [8.546, 5.795, 5.617], [5.904, 2.627, 11.225], [8.163, 7.73, 11.075], [1.636, 7.568, 6.336], [0.764, 2.152, 13.152], [5.764, 4.244, 8.509], [7.9, 5.979, 13.027], [5.682, 3.906, 14.135], [8.265, 1.59, 6.445], [4.362, 8.21, 9.262], [0.653, 6.783, 10.678], [4.554, 3.036, 10.412], [7.625, 10.105, 10.122], [0.289, 7.352, 5.409], [3.415, 0.221, 6.27], [9.958, 5.91, 11.333], [3.351, 8.906, 10.338], [9.588, 9.929, 8.273], [7.212, 3.695, 14.629], [6.561, 9.252, 12.27], [7.194, 2.957, 10.241], [7.849, 1.303, 8.023], [10.303, 8.498, 8.323], [2.657, 5.803, 8.583], [1.489, 5.866, 9.669], [7.112, 9.356, 7.641], [8.732, 4.411, 6.436], [4.313, 8.902, 7.82], [8.168, 8.371, 5.408], [0.869, 1.664, 9.574], [2.494, 9.602, 12.782], [0.063, 8.04, 9.843], [4.19, 2.051, 7.959], [7.878, 3.098, 5.943], [3.944, 6.797, 17.032], [2.556, 7.016, 18.453], [0.892, 6.426, 20.568], [10.402, 4.977, 14.894], [0.912, 4.643, 24.31], [7.83, 8.455, 19.334], [4.413, 4.643, 24.31], [0.913, 9.892, 24.311], [9.665, 2.234, 22.301], [4.262, 0.899, 20.585], [3.322, 3.759, 19.137], [7.913, 9.891, 24.31], [9.736, 2.369, 20.246], [3.909, 2.867, 17.248], [6.004, 7.421, 20.165], [4.414, 9.891, 24.31], [1.817, 5.096, 19.144], [6.164, 10.209, 22.491], [6.162, 2.236, 22.301], [9.664, 10.208, 22.49], [0.92, 3.539, 20.106], [9.154, 0.886, 15.804], [7.201, 8.262, 17.198], [2.662, 8.741, 23.881], [4.41, 7.451, 24.248], [1.108, 4.708, 17.432], [9.664, 3.492, 23.883], [9.898, 1.447, 18.439], [4.414, 6.076, 22.78], [7.916, 4.642, 24.311], [7.916, 7.45, 24.251], [4.415, 2.202, 24.257], [8.915, 10.232, 18.916], [2.663, 4.961, 22.492], [6.967, 10.341, 17.872], [5.351, 8.083, 16.323], [9.664, 4.956, 22.488], [6.164, 3.491, 23.884], [9.664, 8.741, 23.882], [8.354, 0.768, 20.525], [0.914, 7.45, 24.255], [4.415, 0.829, 22.785], [2.658, 7.487, 22.297], [4.368, 6.49, 20.651], [0.914, 2.201, 24.256], [6.304, 6.495, 18.309], [8.489, 5.204, 14.985], [2.601, 2.108, 20.195], [2.665, 2.239, 22.302], [7.779, 6.259, 20.632], [9.541, 7.331, 20.163], [2.664, 3.493, 23.885], [0.989, 0.983, 20.692], [3.022, 1.276, 18.428], [7.897, 5.074, 18.501], [6.165, 4.959, 22.492], [6.164, 7.484, 22.299], [5.03, 0.455, 18.611], [8.473, 4.175, 16.823], [8.417, 3.695, 19.72], [2.271, 2.586, 15.945], [7.915, 0.826, 22.783], [0.913, 6.078, 22.781], [9.44, 6.265, 18.484], [9.256, 9.04, 17.064], [7.914, 2.2, 24.253], [0.915, 0.829, 22.784], [2.672, 7.0, 15.585], [7.916, 6.076, 22.781], [9.667, 7.484, 22.299], [6.164, 8.742, 23.88], [2.665, 10.213, 22.493], [1.25, 7.882, 14.041], [5.676, 2.343, 18.045], [7.542, 9.365, 15.308], [7.609, 1.114, 13.288], [0.379, 7.057, 16.896], [3.996, 4.878, 16.798], [9.208, 2.178, 12.016], [10.232, 9.263, 14.526], [2.229, 4.353, 12.528], [7.769, 6.784, 15.878], [2.516, 8.528, 20.22], [3.33, 1.989, 12.738], [10.451, 9.011, 19.619], [2.338, 4.755, 14.806], [3.458, 0.706, 10.853], [4.511, 0.607, 16.616], [0.211, 10.413, 12.506], [4.829, 2.878, 15.07], [4.147, 5.286, 11.826], [5.92, 7.667, 14.091], [4.853, 8.917, 19.291], [6.726, 1.288, 15.769], [3.108, 0.743, 14.561], [10.461, 2.76, 16.547]]}, "run_times": ["melt and quench of 2 cells with the learned potential PET-MAD, 64 runs (168 atoms): 3,001 to 10,819 s each on 4 vCPUs (AMD EPYC, Intel Xeon).", "r²SCAN relaxation, 126 runs (168 atoms): 140 to 1,086 s each on 16 vCPUs (AMD EPYC, Intel Xeon).", "HSE06 single point, 4 runs (168 atoms): 629 to 934 s each on 16 vCPUs (AMD EPYC, Intel Xeon)."]}